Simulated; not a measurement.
{"formula": "Rb3Ce2PaSe6", "space_group": "C2/m", "property": "magnetic ground state among collinear orders", "method": {"name": "r²SCAN+rVV10", "program": "dft", "known_error": "On compounds of Ce, Yb and the actinides in our tests, it told rightly whether a magnet has a net moment or is an antiferromagnet in 29 of 41, and gave moments to 30 of 43 that have no magnetic order. Its competing phases and elements may have used any of our builds. Put on one zero, their energies agreed within 0.13 meV per atom in nine of ten, but about one magnetic run in fifty ended in another state."}, "notes": ["The moments are spins alone, and a site's is that within a sphere whose radius is about 0.4 of its atom's shortest bond.", "The values with spin–orbit coupling rest on a further run, with no atom moved and the spins started along c. All the others leave it out. A small change in Ce's spin doesn't show that the coupling matters little.", "The polarisation is averaged over about 0.1 eV.", "Few compounds of Pa have been made, so a missing competing phase is likelier than usual.", "r²SCAN leaves the 4f electron of trivalent Ce at the Fermi level, which can make an insulator a metal. A partly filled 4f shell has several states in r²SCAN, and a calculation can end in one that is up to 0.1 eV per atom above the lowest.", "A partly filled 5f shell has several states in r²SCAN, and a calculation can end in one that is up to 0.1 eV per atom above the lowest, with another gap and another ranking of the magnetic orders.", "The moments on protactinium are the spins alone, without the orbital moment, which opposes the spin and is usually as large or larger. The real moments on protactinium, and their order, may be quite different, or they may vanish.", "r²SCAN+rVV10 can give a metal moments that are too large, or that the real one lacks, and can choose the wrong order.", "The moment on Ce is the spin alone, without the orbital moment, which opposes the spin and is usually larger."], "caution": "Some of these results are doubtful; see the notes after them.", "values": {"magnetic_order": "ferromagnetic", "kind_of_order_is_decided_in_this_method": false, "net_moment_μB_per_formula_unit": 4.0, "magnetisation_T": 0.12, "site_moments_μB": {"Ce": 1.13, "Pa": 1.29}, "spin_polarisation_at_fermi_level_percent": 97, "with_spin_orbit": {"sizes_of_spin_moments_μB": {"Ce": 1.12, "Pa": 1.15}, "net_spin_moment_μB_per_formula_unit": 3.85}, "without_it_on_the_same_k_points": {"sizes_of_spin_moments_μB": {"Ce": 1.13, "Pa": 1.3}, "net_spin_moment_μB_per_formula_unit": 3.98}, "list_of_orders_from_another_structure_or_filling": [{"order": "spins opposed in all of the Ce–Ce pairs at 4.34 Å, half at 4.37 Å, all at 8.29 Å and 1/3 of the Ce–Pa pairs at 4.36 Å", "energy_meV_per_magnetic_atom": -14.8}, {"order": "spins opposed in all of the Ce–Ce pairs at 4.34 Å, half at 4.37 Å, none at 8.29 Å and 1/3 of the Ce–Pa pairs at 4.36 Å", "energy_meV_per_magnetic_atom": -14.6}, {"order": "Ce opposed to Pa (spins opposed in none of the Ce–Ce pairs at 4.34 Å, none at 4.37 Å, none at 8.29 Å and all of the Ce–Pa pairs at 4.36 Å)", "energy_meV_per_magnetic_atom": -6.1}, {"order": "parallel spins", "energy_meV_per_magnetic_atom": 0}]}, "structure": {"cell": {"a": 7.558, "b": 13.075, "c": 8.289, "beta": 107.69}, "sites": [["Rb", "2a", 0, 0, 0], ["Rb", "4g", 0, 0.3313, 0], ["Ce", "4h", 0, 0.1673, 0.5], ["Pa", "2d", 0, 0.5, 0.5], ["Se", "4i", 0.2425, 0, 0.7035], ["Se", "8j", 0.2306, 0.3378, 0.7039]], "relaxed_in": "r²SCAN+rVV10", "starting_structure": "a calculated one from the Alexandria database"}, "ground_state": {"method": "r²SCAN+rVV10", "program": "dft", "energy_above_hull_meV_per_atom": 18}, "notes_on_the_results": {"notes": ["By their coarse meshes of k-points, the list's energies can be several meV off.", "The runs in the list of orders had another structure, spin state or filling of the orbitals than the ground state, so their energies don't measure the coupling of its spins.", "The magnetic order is undecided, since an order that lay near or below parallel spins in rougher runs has no final run on this structure. The values are for the lowest that has one.", "This is the lowest state found from 14 collinear starts. The list's distances and energies, per Ce or Pa atom, are from rougher runs with fewer k-points, on the structure to which parallel spins first relaxed. With the two compared states relaxed and with the full k-points, the best other state lies 8.9 meV per Ce or Pa atom higher. The list leaves out further states, from −5.7 up.", "Parallel spins gain 26 meV per Ce or Pa atom by a distortion that changes the crystal's symmetry, to which an opposed order led. Much of that gain may come from another filling of the f orbitals, and not from the atoms' moves.", "A distortion to a lower symmetry shifts atoms by up to 0.02 Å, which is averaged out in the structure that is given.", "Another order, which lay 6.1 meV per Ce or Pa atom below parallel spins in the rougher runs, has no final run on this state's structure. So their lead may be smaller.", "The minority spin has a gap of 2.76 eV, with the Fermi level within 0.05 eV of its upper edge. r²SCAN puts the filled 5f levels of protactinium too high and the empty ones too low, which can close a gap, and then makes its magnetic order and spin polarisation unreliable."]}}